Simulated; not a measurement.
{"series": "MoBr4* → MoBr3* + Br* on Mo(110)", "what_changes": "the layer that covers the face", "about": "These values are gathered from the members' own records, and the series may have further members that aren't given here. A pair of members is compared in the methods that have both. The methods disagree on it if two put it in opposite orders, each by more than any stated margin, and it's otherwise too close to tell if one is within that margin. Signs are counted likewise. A percentage is null where the mean size is within the margin. Agreement between methods doesn't show that they're right.", "quantities": [{"quantity": "the top above the free molecule, in eV", "methods_and_checks": ["Plane-wave PAW DFT. rev-vdW-DF2 made the structures and vibrations, from starts that learned potentials proposed, and r²SCAN+rVV10, optB88-vdW and RPBE are single points on those structures. optB88-vdW is close kin to rev-vdW-DF2, so their agreement shows little. RPBE has no dispersion, so it binds large fragments too weakly, to the slab and to each other. A star marks what is adsorbed. Energies are electronic, with no zero-point energy unless they say so. PET-MAD ran with D3 dispersion. A covered cell keeps its whole layer, and no barrier to getting through that is counted. Against 15 barriers of small molecules on Ru, Rh, Ir and NiAl, derived from measurements (three are those of functionals that match molecular beams, one of them RPBE), the mean absolute error was 0.41 eV (46% of the mean size) in rev-vdW-DF2, 0.50 (55%) in r²SCAN+rVV10, 0.35 (39%) in optB88-vdW and 0.16 (18%) in RPBE. On average rev-vdW-DF2 put the 7 from the gas 0.56 eV (77%) too low, the 5 splittings on the surface 0.29 eV (31%) too low and the 3 recombinations 0.28 eV (22%) too high. In rev-vdW-DF2, 29 differences between them of over 0.2 eV (0.87 on average) were 58% off, and 86% had the right sign. So rev-vdW-DF2 missed our pass mark (0.2 eV and 25%, with differences under 50% off and 85% right in sign). RPBE met it. Trends between faces are barely tested. No measured case had a halogen, a precursor or a large ligand, or was on Mo or a silicide. That check is of clean faces. Among spectators only two values were checked, water's binding among O on Ru and CO's barrier to burning among O on Rh (with 0.44 of a layer, against the measured 0.5), and the mean absolute error was 0.18 eV (20% of the mean size) in rev-vdW-DF2, 0.33 (37%) in r²SCAN+rVV10, 0.18 (21%) in optB88-vdW and 0.27 (30%) in RPBE. These are too few for a pass."], "members": [{"member": "C2H5*, 4 in the cell, or 3.6 a nm²", "note": "The Mo–Br distance is already 3.35 Å in the minimum before this saddle, which is past what counts as a bond. Its own record lists doubts.", "rev-vdW-DF2": -4.64, "r²SCAN+rVV10": -4.77, "optB88-vdW": -4.68, "RPBE": -1.92}, {"member": "Br*, 6 in the cell, or 5.3 a nm²", "note": "On the lowest proposed path DFT found no saddle, and its products relaxed straight back to the reactants. The path may rise further, so the barrier is a lower bound for it. Its own record lists doubts.", "rev-vdW-DF2": -3.1, "r²SCAN+rVV10": -3.12, "optB88-vdW": -2.89, "RPBE": -0.17}, {"member": "I*, 6 in the cell, or 5.3 a nm²", "note": "Its own record lists doubts. ", "rev-vdW-DF2": -1.95, "r²SCAN+rVV10": -1.75, "optB88-vdW": -1.78, "RPBE": 0.74}, {"member": "CH3*, 8 in the cell, or 7.1 a nm²", "note": "Its own record lists doubts.", "rev-vdW-DF2": -1.26, "r²SCAN+rVV10": -1.34, "optB88-vdW": -1.0, "RPBE": 1.76}, {"member": "N*, 9 in the cell, or 8.0 a nm²", "note": "Its own record lists doubts. ", "rev-vdW-DF2": -3.08, "r²SCAN+rVV10": -3.0, "optB88-vdW": -2.89, "RPBE": -0.49}, {"member": "CO*, 12 in the cell, or 10.7 a nm²", "note": "Its own record lists doubts.", "rev-vdW-DF2": -1.54, "r²SCAN+rVV10": -1.38, "optB88-vdW": -1.42, "RPBE": 1.08}, {"member": "H*, 12 in the cell, or 10.7 a nm²", "note": "Its own record lists doubts.", "rev-vdW-DF2": -4.37, "r²SCAN+rVV10": -4.41, "optB88-vdW": -4.21, "RPBE": -2.16}, {"member": "NH*, 12 in the cell, or 10.7 a nm²", "note": "Its own record lists doubts.", "rev-vdW-DF2": -3.16, "r²SCAN+rVV10": -3.15, "optB88-vdW": -3.08, "RPBE": -0.7}, {"member": "O*, 12 in the cell, or 10.7 a nm²", "note": "Its own record lists doubts. ", "rev-vdW-DF2": -3.08, "r²SCAN+rVV10": -3.16, "optB88-vdW": -2.87, "RPBE": -0.42}, {"member": "Si*, 12 in the cell, or 10.7 a nm²", "note": "In DFT a rough band between a minimum of the reactants and one of the products showed no saddle above both, so the top is the highest minimum on it. Its own record lists doubts.", "rev-vdW-DF2": -2.45, "r²SCAN+rVV10": -2.59, "optB88-vdW": -2.35, "RPBE": -0.79}, {"member": "Al*, 16 in the cell, or 14.3 a nm²", "note": "Its own record lists doubts.", "rev-vdW-DF2": -3.59, "r²SCAN+rVV10": -3.64, "optB88-vdW": -3.53, "RPBE": -1.92}, {"member": "Zn*, 16 in the cell, or 14.3 a nm²", "note": "Its own record lists doubts.", "rev-vdW-DF2": -1.88, "r²SCAN+rVV10": -2.3, "optB88-vdW": -1.98, "RPBE": -0.11}, {"member": "B*, 26 in the cell, or 23.2 a nm²", "note": "In DFT a rough band between a minimum of the reactants and one of the products showed no saddle above both, so the top is the highest minimum on it. Its own record lists doubts.", "r²SCAN+rVV10": -1.08, "optB88-vdW": -1.42, "RPBE": 0.32}]}]}